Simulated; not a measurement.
{"title": "HCl splitting its H–Cl bond, from starts over W and O, on W(110), with half a layer of O in threefold hollows (2×1)", "sort": "an etchant's dissociation", "process": "chemical etching, by neutral molecules or atoms in a vacuum, with no ions, light or solvent", "equation": "the surface + HCl(g) → Cl (on 3 W) + H (on 1 O)", "notation": "A star marks an atom that is bound to the rest of the solid, a dot a dangling bond, and (g) one molecule or atom in the gas.", "surface": "W(110), with half a layer of O in threefold hollows (2×1).", "molecules": ["HCl, hydrogen chloride"], "series": [{"series": "A molecule parts over two of the surface's atoms (the proton's relay: none; the surface: W(110), with half a layer of O in threefold hollows (2×1); the atoms to which its halves are drawn: W and O)", "what_changes": "the etchant", "here": "HCl"}, {"series": "A molecule parts over two of the surface's atoms (the etchant: HCl; the proton's relay: none; the atoms to which its halves are drawn: a cation and O)", "what_changes": "the surface and its site", "here": "W(110), with half a layer of O in threefold hollows (2×1); W and O"}], "method": {"slab": "The slab was cut from the bulk crystal, with 4 atomic layers. The lowest 2 are held at the bulk's places. For this record DFT relaxed all but the 32 held atoms of the slab's 72 (W₆₄O₈), in a periodic cell of 10.95 by 10.95 Å at 109° (1.13 nm²) that is 22.5 Å high.", "dft": "Plane-wave PAW DFT, with a cutoff of 540 eV (around which the plane waves fade out), a 3×3 mesh of k-points centred on Γ, Gaussian smearing of 0.2 eV and a dipole correction. Each gas is one molecule in a box, at the same cutoff. Structures were converged on r²SCAN+rVV10's own forces, to 0.03 eV/Å unless a doubt says otherwise, by our optimiser, in which a learned potential only chooses the next point. Each energy is then a single point with a search for lower electronic states, magnetic ones included. The values in rev-vdW-DF2 and RPBE are such single points on r²SCAN+rVV10's structures, and not those methods' own minima or saddles. RPBE has no dispersion term, so can put a state that dispersion binds, as it does a large adsorbed molecule, far too high.", "search": "Paths were searched with the potential PET-MAD (PET-MAD-S 1.6, learned from r²SCAN without spin), with D3(BJ) added. From 6 choices of reacting atoms it relaxed 104 poses with the bonds half made, tried to climb from 10 of them to saddles, and drove the bonds from 10 other starts, and found 10 paths, repeats included. The choices were of these sorts: over two bonded atoms; over two atoms that aren't bonded. 7 of the lowest paths were then tried in DFT. The record gives one that runs downhill from the gas if there is one, and otherwise the lowest, preferring those without side reactions. A lower path, or another reaction altogether, may exist. Any barrier between the gas and the path's start wasn't searched for in DFT. Beside those counts, a second search from 27 new starts, with another learned potential, offered DFT two further paths.", "zero_point_terms": "They are harmonic, from the vibrations of 6 atoms at and around the reacting bonds, with all the others held."}, "known_errors": ["This sort of step hasn't been checked against measurements. Where 17 saddles from the same search were set against experiments, mostly for small molecules on silicon and metals, r²SCAN+rVV10's energy from the gas was off by 0.38 eV on average (70% of their mean size), and too low in 16. In a related check of 14 measured bonds of H, O, Cl and I atoms to metals, r²SCAN+rVV10 overbound by a mean 12% (28% in the four with a halogen), where RPBE erred by 5%.", "In a random 44 steps with a whole barrier, a harder search from another seed moved that by a mean 0.04 eV (3%), and lowered no highest saddle by over 0.05 eV, but in two it found only a barrier 0.3 or 0.5 eV (5 or 48%) higher. Of eight with a partial or stray path, it lowered one by 1.05 eV (75% of those barriers' mean). Of 11 with no barrier, it gave a saddle in one. ", "Energies are electronic ones, extrapolated to no smearing, with no zero-point, thermal or entropy terms and no spin–orbit coupling. They hold for this slab and coverage, and the slab's size wasn't varied for this case."], "reacting_bonds": {"mechanism_searched": "The molecule's Cl is drawn towards W, but may end elsewhere. Its H is drawn towards O, but may end elsewhere.", "site_and_mechanism": "over two bonded atoms", "bonds_to_break": ["Cl73–H74"], "pairs_that_the_search_drew_together": ["W49–Cl73", "O65–H74"]}, "outcome": "No barrier was found along this path. DFT followed it downhill to the reacted state. It starts 0.35 eV below the reactants apart, with the gas's nearest atom 1.9 Å from one of the surface's. That took a rough scan of the bonds' lengths out of a shallow minimum, which rose by no more than 0.01 eV.", "values": [{"quantity": "barrier from the path's start to its end", "definition": "No saddle was found, in r²SCAN+rVV10. The other methods didn't test that.", "eV": {"r²SCAN+rVV10": 0.0}}, {"quantity": "adsorption energy", "definition": "The energy of the path's start less that of the reactants apart. It's negative where the gas binds, before it reacts. Only places near the reacting sites were searched.", "eV": {"r²SCAN+rVV10": -0.35, "rev-vdW-DF2": -0.28, "RPBE": 0.12}, "agreement": "The slab's 2 methods with dispersion agree on the sign, and span 0.07 eV, or 20% of r²SCAN+rVV10's value. RPBE, without dispersion, has the opposite sign to r²SCAN+rVV10.", "zero_point_term_to_add_eV": {"r²SCAN+rVV10": 0.04}}, {"quantity": "reaction energy", "definition": "The energy of the path's end less that of the reactants apart. It's negative where the step releases energy. The product is the minimum in which this path ends, and may not be the lowest.", "eV": {"r²SCAN+rVV10": -1.26, "rev-vdW-DF2": -1.03, "RPBE": -0.32}, "agreement": "The slab's 2 methods with dispersion agree on the sign, and span 0.23 eV, or 18% of r²SCAN+rVV10's value. RPBE, without dispersion, has the same sign as r²SCAN+rVV10.", "zero_point_term_to_add_eV": {"r²SCAN+rVV10": 0.14}}], "states": {"about": "All of these are r²SCAN+rVV10's, unless a key names another method. An atom's number is its place in the cell, and a bonded neighbour is any atom within about 1.3 times the sum of the covalent radii, which at a saddle can be a mere contact. Energies count from the surface before the step, with any arriving gas far away. Stiff vibrations are the harmonic ones above 1300 cm⁻¹, of the atoms around the reacting bonds alone. Where a molecule has no bound empty level, its LUMO is a state of its box. A d band's centre is taken from 10 eV below the Fermi level to 5 eV above. The dipole is the whole cell's, and is positive where its positive end is on top.", "in_order": [{"state": "the surface before the step", "is": "a minimum", "bonded_neighbours_Å": {"W49": "O65 2.04, 10 W at 2.63 to 3.20", "O65": "W49 2.04, W53 2.05, W54 2.06"}, "bader_charges_e": {"W49": 0.38, "O65": -1.14}, "work_function_eV": 5.13, "d_band_centres_from_the_fermi_level_eV": {"W49": -0.55}, "dipole_e_Å": 0.0}, {"state": "the arriving gas", "is": "a molecule of HCl", "lengths_Å": {"Cl73–H74": 1.28}, "stiff_vibrations_per_cm": [2974], "bonded_neighbours_Å": {"Cl73": "H74 1.28", "H74": "Cl73 1.28"}, "bader_charges_e": {"Cl73": -0.29, "H74": 0.29}, "homo_lumo_gap_eV": {"r²SCAN+rVV10": 7.77}}, {"state": "the path's start", "is": "a minimum", "energy_eV": -0.35, "lengths_Å": {"Cl73–H74": 1.3, "W49–Cl73": 3.22, "O65–H74": 1.92}, "stiff_vibrations_per_cm": [2672], "bonded_neighbours_Å": {"W49": "O65 2.09, 10 W at 2.62 to 3.20", "O65": "W53 2.04, W54 2.06, W49 2.09", "Cl73": "H74 1.30", "H74": "Cl73 1.30"}, "bader_charges_e": {"W49": 0.39, "O65": -1.18, "Cl73": -0.35, "H74": 0.37, "sum over the atoms from the gas": 0.02}, "work_function_eV": 5.03, "dipole_e_Å": 0.06}, {"state": "the path's end", "is": "a minimum", "energy_eV": -1.26, "lengths_Å": {"Cl73–H74": 2.76, "W49–Cl73": 2.49, "O65–H74": 0.97}, "stiff_vibrations_per_cm": [3739], "bonded_neighbours_Å": {"W49": "O65 2.25, Cl73 2.49, 10 W at 2.65 to 3.21", "O65": "H74 0.97, W53 2.08, W54 2.19, W49 2.25", "Cl73": "W49 2.49, W61 2.64, W50 2.73", "H74": "O65 0.97"}, "bader_charges_e": {"W49": 0.41, "O65": -1.25, "Cl73": -0.58, "H74": 0.63, "sum over the atoms from the gas": 0.05}, "work_function_eV": 4.69, "dipole_e_Å": 0.26, "other_bonds_since_the_reactants": "W50–Cl73 and W61–Cl73 formed"}]}, "structures": {"about": "Positions in Å of the reacting groups and the atoms that hold them, with the vacuum along +z. The minima and saddles are r²SCAN+rVV10's. The slab is periodic in its plane, so two bonded atoms may be printed a cell apart.", "the path's start": "W49 3.54 5.23 12.68; W50 2.64 7.83 12.66; W53 6.40 5.14 12.71; W54 5.49 7.72 12.71; W61 0.92 5.14 12.71; O65 5.03 6.09 13.88; Cl73 2.92 5.13 15.83; H74 4.04 5.69 15.47", "the path's end": "W49 3.54 5.19 12.71; W50 2.62 7.83 12.70; W53 6.43 5.13 12.70; W54 5.49 7.75 12.69; W61 0.89 5.14 12.72; O65 5.14 6.06 14.03; Cl73 2.36 6.03 14.74; H74 5.11 6.03 15.00"}, "run_times": ["search for the step's paths with the learned potential PET-MAD and D3(BJ) (74 atoms): 555 s on 16 vCPUs (Intel Xeon).", "starts for a second search with the learned potential PET-MAD and D3(BJ) (74 atoms): 121 s on 8 vCPUs (Intel Xeon).", "searches for saddles and their ends with a learned potential, and not DFT (74 atoms): 17 s on one shared H100.", "single points on a second search's paths with the learned potential PET-MAD and D3(BJ) (74 atoms): 63 s on 4 vCPUs (AMD EPYC).", "r²SCAN+rVV10 relaxation, with the learned potential PET-MAD choosing the steps, 2 runs (72 to 74 atoms): 195 to 247 s each on 16 vCPUs (Intel Xeon 6975P-C).", "r²SCAN+rVV10 single point, with a search for lower electronic states, 4 runs (72 to 74 atoms): 539 to 1,179 s each on 16 vCPUs (AMD EPYC, AMD EPYC 9755, AMD EPYC 9R45, Intel Xeon).", "r²SCAN+rVV10 relaxation of a molecule in the DFT code, with the learned potential PET-MAD choosing the steps (2 atoms): 11 s on 8 vCPUs (AMD EPYC).", "r²SCAN+rVV10 single point of a molecule in the DFT code, with a search for lower electronic states (2 atoms): 15 s on 8 vCPUs (AMD EPYC).", "r²SCAN+rVV10 search for saddles and their ends in the DFT code, with the learned potential PET-MAD choosing the steps (74 atoms): 3,053 s on 16 vCPUs (AMD EPYC).", "rev-vdW-DF2 single point of a molecule in the DFT code, with a search for lower electronic states (2 atoms): 12 s on 8 vCPUs (AMD EPYC).", "RPBE single point of a molecule in the DFT code, with a search for lower electronic states (2 atoms): 6 s on 8 vCPUs (AMD EPYC).", "rev-vdW-DF2 single point, with a search for lower electronic states (72 atoms): 277 s on 16 vCPUs (AMD EPYC 9R45).", "RPBE single point, with a search for lower electronic states (72 atoms): 519 s on 16 vCPUs (AMD EPYC).", "rev-vdW-DF2 single points on 2 structures in the DFT code, with a search for lower electronic states (74 atoms): 1,534 s on 16 vCPUs (Intel Xeon).", "RPBE single points on 2 structures in the DFT code, with a search for lower electronic states (74 atoms): 996 s on 16 vCPUs (Intel Xeon).", "r²SCAN+rVV10 force constants by finite differences in the DFT code, 3 runs (72 to 74 atoms): 729 to 2,431 s each on 16 vCPUs (AMD EPYC, Intel Xeon, Intel Xeon Platinum 8488C).", "r²SCAN+rVV10 force constants by finite differences in the DFT code (2 atoms): 27 s on 8 vCPUs (AMD EPYC)."]}